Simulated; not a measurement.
{"formula": "NbIrSi", "space_group": "P2_1/m", "property": "Mössbauer parameters", "of": {"nucleus": "193Ir"}, "method": {"name": "r²SCAN", "program": "dft", "known_error": "These runs use's own PAW data, which differ from the ground state's."}, "notes": ["Spin–orbit coupling is left out, which can move the gradients at and beside Ir. In our tests it moved some heavy elements' by next to nothing, and Bi's in Bi₂Se₃ by over half."], "structure": {"cell": {"a": 6.412, "b": 3.8, "c": 10.969, "beta": 90.63}, "sites": [["Nb", "2e", 0.0181, 0.25, 0.2092], ["Nb", "2e", 0.529, 0.25, 0.1159], ["Nb", "2e", 0.6504, 0.25, 0.4234], ["Ir", "2e", 0.0172, 0.25, 0.5923], ["Ir", "2e", 0.1461, 0.25, 0.9587], ["Ir", "2e", 0.6373, 0.25, 0.7073], ["Si", "2e", 0.2361, 0.25, 0.4148], ["Si", "2e", 0.2738, 0.25, 0.7507], ["Si", "2e", 0.7644, 0.25, 0.9159]], "relaxed_in": "r²SCAN", "starting_structure": "a calculated one from the Alexandria database"}, "values": {"sites": {"Ir1": {"isomer_shift_mm_per_s": 0.09, "quadrupole_splitting_mm_per_s": 0.93, "Vzz_1e21_V_per_m2": 5.89, "asymmetry": 0.42, "Vzz_axis": "at 20° to its shortest bond (to Si)"}, "Ir2": {"isomer_shift_mm_per_s": 0.19, "quadrupole_splitting_mm_per_s": 0.75, "Vzz_1e21_V_per_m2": 4.75, "asymmetry": 0.34, "Vzz_axis": "at 85° to its shortest bond (to Si)"}, "Ir3": {"isomer_shift_mm_per_s": 0.05, "quadrupole_splitting_mm_per_s": 0.54, "Vzz_1e21_V_per_m2": 3.34, "asymmetry": 0.49, "Vzz_axis": "along c"}}, "mean_isomer_shift_mm_per_s": 0.11}, "ground_state": {"method": "r²SCAN", "program": "dft", "energy_above_hull_meV_per_atom": 50, "magnetic_order": "none"}, "notes_on_the_results": {"notes": ["The parameters are for atoms at rest. Velocities are for the γ ray of 73 keV. The splitting has the sign of eQVzz, for the ground level's tabulated quadrupole moment Q of +751 mb (Stone, IAEA, INDC(NDS)-0833, 2021). A site's number counts its element's sites in the structure's order.", "By Löwdin's projections in the DFT code, Ir1's d orbitals hold 8.03 electrons, and dxy + dx²−y² − (dxz + dyz)/2 − dz² is +0.06, with z along the axis of Vzz; Ir2's d orbitals hold 8.02 electrons, and dxy + dx²−y² − (dxz + dyz)/2 − dz² is 0.00, with z along the axis of Vzz; Ir3's d orbitals hold 8.03 electrons, and dxy + dx²−y² − (dxz + dyz)/2 − dz² is +0.07, with z along the axis of Vzz. These counts move charge from anions to cations, so they compare only between sites with like neighbours, and to about 0.03 electron. A positive imbalance makes Vzz more positive, but uneven p orbitals, which aren't counted, often outweigh it.", "The isomer shift is against Ir metal, from the density at the nucleus by a straight line that is fitted to the measured shifts of 7 sites. So few sites make the known error itself unsure, and five of them are complex ions, which we calculated in salts of our own choice.", "The remaining notes are on the crystal's structure and ground state.", "The crystal lies 50 meV per atom above another structure of this formula, a measured one (COD 7222610) in space group Pnma."]}, "run_times": {"this_property": ["r²SCAN single point with electric field gradients (18 atoms, 672 k-points): 82 s on 16 vCPUs (Intel Xeon).", "r²SCAN single point with electric field gradients on a coarser k-mesh as a check (18 atoms, 336 k-points): 2.0 min on 4 vCPUs (Intel Xeon).", "r²SCAN single point (18 atoms, 336 k-points): 46 s on 16 vCPUs (Intel Xeon).", "Together these used 42 vCPU-minutes."]}}